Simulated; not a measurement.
{"formula": "NiAu2Sn4", "space_group": "R-3m", "property": "Mössbauer parameters", "of": {"nucleus": "119Sn"}, "method": {"name": "r²SCAN", "program": "dft", "known_error": "In our tests its isomer shifts missed 27 measured ones by 0.12 mm/s on average, and its splittings were typically a quarter off, and too large for tin(II)."}, "notes": ["The parameters are for atoms at rest. Velocities are for the γ ray of 23.87 keV. The splitting has the sign of eQVzz, for the excited level's tabulated quadrupole moment Q of −132 mb (Stone, IAEA, INDC(NDS)-0833, 2021). A site's number counts its element's sites in the structure's order.", "The isomer shift is against CaSnO₃ or SnO₂, from the density at the nucleus by a straight line that is fitted to the measured shifts of 27 sites. How well it ranks similar crystals hasn't been tested.", "Spin–orbit coupling is left out, which can move the gradients at and beside Au and Sn. In our tests it moved some heavy elements' by next to nothing, and Bi's in Bi₂Se₃ by over half.", "The remaining notes are on the crystal's structure and ground state.", "r²SCAN puts grey tin, the reference for Sn, about 0.1 eV per atom too far below white tin, the metal (against the real difference in Mehl et al., arXiv:2010.07168). So a metal's formation energy can be about 0.1 eV too high for each Sn atom, as our fit to measured intermetallics also finds, with a wide scatter. That changes its energy above the hull only where elemental Sn is a competing phase."], "values": {"sites": {"Sn1": {"isomer_shift_mm_per_s": 2.44, "quadrupole_splitting_mm_per_s": -0.64, "Vzz_1e21_V_per_m2": 7.74, "asymmetry": 0, "Vzz_axis": "along c (towards a neighbouring Au)"}, "Sn2": {"isomer_shift_mm_per_s": 2.15, "quadrupole_splitting_mm_per_s": -0.94, "Vzz_1e21_V_per_m2": 11.4, "asymmetry": 0.01, "Vzz_axis": "along c"}}, "mean_isomer_shift_mm_per_s": 2.29}, "structure": {"cell": {"a": 4.374, "c": 27.853}, "sites": [["Ni", "3a", 0, 0, 0], ["Au", "6c", 0, 0, 0.0928], ["Sn", "6c", 0, 0, 0.2003], ["Sn", "6c", 0, 0, 0.3697]], "relaxed_in": "r²SCAN", "starting_structure": "a calculated one from the Alexandria database"}, "ground_state": {"method": "r²SCAN", "program": "dft", "energy_above_hull_meV_per_atom": 61, "magnetic_order": "none"}, "notes_on_the_results": {"notes": ["By Löwdin's projections, Sn1's valence shell holds 1.63 s and 2.56 p electrons, of which the p orbital along the axis of Vzz holds 0.81 electrons, and the two across it 0.88 each on average; Sn2's valence shell holds 1.60 s and 2.68 p electrons, of which the p orbital along the axis of Vzz holds 0.80 electrons, and the two across it 0.94 each on average. These counts move charge from anions to cations, so they compare only between sites with like neighbours, and to about 0.03 electron. In our tests an imbalance of under 0.2 electron followed the gradient poorly. In a few test crystals an s electron was worth about +3.6 mm/s of shift, and a p electron −0.4.", "The remaining notes are on the crystal's structure and ground state.", "The crystal's relaxation began in space group C2/m with 7 atoms in the primitive cell, and ended within 0.03 Å of the higher symmetry of space group R-3m.", "Another structure of this formula, one from Alexandria in space group C2/m, lies 53 meV per atom below the crystal."]}, "run_times": {"this_property": ["r²SCAN single point with electric field gradients, 2 runs (7 atoms): 16 s (1,200 k-points) and 29 s (2,888 k-points) on 16 vCPUs (AMD EPYC).", "r²SCAN single point (7 atoms, 576 k-points): 12 s on 16 vCPUs (AMD EPYC).", "Together these used 15 vCPU-minutes."]}}